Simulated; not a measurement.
{"formula": "CoSnF6", "space_group": "R-3", "property": "Bader charges", "method": {"name": "r²SCAN+U (U = 2.3 eV on Co), with Bader's analysis of the density", "program": "our DFT code", "known_error": "In our tests on over 100 crystals, our DFT code's and VASP's mean charges of an element differed by 0.01 e in the median, and by about 0.3 e at most, in perchlorates, where our DFT code's match a calculation with all the electrons."}, "notes": ["A Bader charge is not an oxidation state: in a salt it's usually smaller, and in an alloy it also counts how the atoms share the space.", "Our own script averages the atoms' charges, and gives any maximum of the density on a bond between two like atoms of a non-metal or metalloid to those atoms.", "The values leave out spin–orbit coupling.", "The remaining notes are on the crystal's structure and ground state.", "In our tests on five chlorides and bromides, the gap in r²SCAN with a U was up to 1.5 eV too narrow. We have tested no fluoride, whose gap may be several eV too narrow.", "r²SCAN+U can choose the wrong magnetic order, or give one to a crystal that really has none."], "structure": {"cell": {"a": 5.176, "c": 13.853}, "sites": [["Co", "3a", 0, 0, 0], ["Sn", "3b", 0, 0, 0.5], ["F", "18f", 0.0066, 0.373, 0.2489]], "relaxed_in": "r²SCAN+U (U = 2.3 eV on Co)", "starting_structure": "a calculated one from the Materials Project"}, "values": {"mean_charges_e": {"Co": 1.6, "Sn": 2.87, "F": -0.75}, "mean_basin_volumes_Å3": {"Co": 9.1, "Sn": 9.2, "F": 14.8}}, "ground_state": {"method": "r²SCAN+U", "program": "our DFT code", "energy_above_hull_meV_per_atom": 0, "magnetic_order": "antiferromagnetic"}, "run_times": {"this_property": ["Our DFT code, r²SCAN+U single point with Bader charges (16 atoms, 196 k-points, spin-polarised): 18 s on 16 vCPUs (Intel Xeon)."]}}